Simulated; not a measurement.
{"material": "amorphous SiO₂/largely crystalline HfO₂ with an oxide layer of 75% Ga and 25% La", "family": "dipole layers between amorphous silica and largely crystalline hafnia", "design": {"dopant": "Ga", "codopant": "La", "share": 25}, "added_cations_1e14_per_cm2": {"Ga": 5.44, "La": 1.81}, "method": "Learned potentials made this structure. NEP89 quenched the two films, and PET-MAD relaxed them, and then, with every mass set to 25 u, melted the middle of the stack at 5000 K, held it at 3200 K for 4.5 ps, cooled it to 1400 K in 9 ps and then to 100 K, and relaxed it. r²SCAN at 500 eV (PAW, Γ point, dipole correction) then relaxed it for up to 12 steps, towards 0.12 eV/Å. Atoms tagged 0 stayed where the potentials put them, and those tagged 2 moved as one body. The undoped stacks' and crystalline oxides' values were calculated beforehand in the DFT code, with the same PAW files. A threshold shift is the vacuum step of a blank, which is the same stack with a layer of HfO₂, less this stack's.", "check_against_measurements": "This method missed its check: for six elements, differences between mean shifts were 0.32 V off, where 0.25 was allowed and predicting no change gives 0.44. That supports a large change's direction, and not its size. The other quantities are unchecked. No measured shift was compared for Ga.", "limits": "There is no silicon channel, gate metal or fixed charge, and the layer was put at the interface by hand. The potentials have no explicit long-range electrostatics. PET-MAD's energies favour large dipoles more than r²SCAN's do, so it probably exaggerates differences between layers. The slab's free faces can set its gap. The melt's height is fixed by an assumed volume for each oxide, which the added thickness mostly repeats.", "note": "This is one small glass. Its step scatters from glass to glass by 0.6 to 1.2 V, depending on the layer, so only the mean of many is a prediction. A state's shares are as the DFT code divides it among the atoms, and another division would give other shares.", "zero_of_the_shifts": "The blank only adds HfO₂ to HfO₂, which should shift nothing, yet its vacuum step lies 0.26 ± 0.05 V from that of the stack with no layer, for an unknown cause. So the zero of these shifts is unsure by about that much, and those from the blank were mostly more negative than the measured ones. This layer's mean shift is negative from the blank and positive from the stack with no layer, so the calculation doesn't show which way it moves a threshold.", "threshold_shift_of_all_cells_V": {"mean": -0.151, "standard_error": 0.07, "cells": 128, "mean_from_the_stack_with_no_layer": 0.114}, "r2SCAN": {"vacuum_step_hafnia_less_silica_eV": -1.171, "slab_gap_eV": 4.267, "highest_filled_state_shares": {"O": 0.94, "Si": 0.01, "Hf": 0.04, "Ga": 0.01, "La": 0.0}, "lowest_empty_state_shares": {"O": 0.47, "Si": 0.02, "Hf": 0.39, "Ga": 0.08, "La": 0.03}, "threshold_shift_V": -0.451, "largest_force_left_eV_per_angstrom": 0.501, "dopants": {"Ga": {"effective_coordination_number": 3.9, "oxygen_bond_angstrom": 1.848, "share_of_its_oxygens_on_Si": 0.6, "share_of_its_oxygens_on_Hf": 0.4}, "La": {"effective_coordination_number": 4.65, "oxygen_bond_angstrom": 2.418, "share_of_its_oxygens_on_Si": 0.83, "share_of_its_oxygens_on_Hf": 0.33}}, "Si_O_Si_bridges": 40, "oxygens_on_one_Si": 16, "O_O_bonds": 0}, "structure_from_the_learned_potentials": {"cell_angstrom": [10.5, 10.5, 29.0], "elements": "O Si O Si O O O Si Si Si Si O O O O O O O Si O O O O O O O O Si Si O O O Si Si Si Si O O O O O Si O Si Si O O Si O O O Si Si Si O O Si O O O O O O O O O O Si Si O O Si O O O O Hf O Hf O Hf O O O O O O O Hf O O O O Hf O Hf Hf Hf Hf Hf O O O O O O O O Hf Hf O O O O O O O O Hf Hf O O Hf O Hf O O Hf O Hf O Hf O O Hf O Hf O Hf Hf O Hf O O O O O Ga O O Ga O O Ga O La O O O Ga La Ga Ga O", "tags": "11100011011101111000110011011101001011001111000111100000000100000100000112211211111112122112122122112222121111211122211212222222211211212212112211111111111111111111", "positions_angstrom": [[8.621, 4.59, 12.287], [2.184, 4.845, 11.678], [6.337, 2.785, 9.661], [8.991, 2.382, 6.561], [5.299, 9.043, 7.46], [9.316, 6.219, 5.475], [0.431, 2.88, 16.161], [5.488, 3.416, 13.31], [4.609, 7.704, 8.043], [8.477, 3.652, 13.592], [3.199, 8.773, 14.602], [2.979, 1.085, 11.092], [9.418, 9.768, 7.822], [7.014, 9.209, 11.098], [7.073, 5.303, 9.894], [3.054, 6.147, 12.023], [4.538, 4.98, 9.638], [3.86, 3.095, 8.348], [1.38, 1.75, 6.92], [6.755, 5.609, 5.467], [9.443, 2.336, 13.586], [4.9, 7.852, 9.646], [10.026, 8.776, 5.474], [5.055, 3.831, 6.208], [5.846, 7.053, 12.063], [8.314, 0.988, 10.329], [8.08, 2.36, 7.914], [5.594, 8.27, 11.063], [9.725, 5.715, 11.823], [9.708, 7.061, 12.718], [10.437, 7.407, 7.672], [7.032, 2.95, 13.643], [5.292, 5.45, 6.141], [2.692, 6.386, 6.492], [2.497, 0.583, 9.569], [8.342, 5.941, 9.1], [4.59, 9.354, 11.799], [9.577, 5.815, 10.171], [0.071, 2.704, 6.833], [8.96, 0.892, 5.856], [2.059, 4.448, 10.067], [9.944, 0.848, 13.23], [0.648, 5.017, 12.134], [8.476, 9.965, 10.934], [9.948, 10.167, 6.324], [8.339, 5.241, 7.66], [8.464, 3.611, 5.642], [7.363, 1.652, 9.171], [4.998, 4.745, 14.063], [0.679, 0.978, 12.244], [2.768, 3.596, 12.49], [4.161, 2.634, 6.826], [5.199, 0.071, 7.975], [8.218, 5.172, 6.041], [0.951, 0.298, 6.321], [2.693, 2.35, 6.154], [10.4, 7.28, 6.042], [2.547, 5.174, 7.585], [3.906, 0.121, 8.953], [9.635, 9.098, 10.198], [8.208, 7.57, 8.941], [5.4, 6.366, 7.508], [3.919, 6.022, 5.457], [6.625, 0.3, 8.682], [1.715, 1.569, 8.483], [8.81, 10.321, 12.551], [4.995, 1.237, 6.849], [9.597, 8.398, 8.672], [3.162, 4.442, 8.913], [3.12, 7.67, 7.386], [1.366, 6.71, 5.64], [5.884, 4.26, 10.226], [7.907, 6.275, 19.758], [1.668, 9.743, 23.538], [1.669, 6.245, 23.543], [7.85, 7.78, 17.678], [3.77, 4.519, 19.325], [1.666, 2.743, 23.539], [6.673, 9.708, 17.529], [10.471, 6.23, 19.79], [3.975, 0.902, 19.322], [2.74, 6.599, 19.109], [2.265, 4.487, 17.938], [5.193, 6.314, 19.915], [5.13, 4.718, 17.964], [4.073, 4.495, 21.529], [5.553, 3.888, 11.75], [9.322, 4.501, 21.528], [2.818, 7.994, 23.114], [7.932, 2.763, 19.652], [5.31, 8.012, 17.879], [9.326, 7.993, 21.529], [4.82, 1.943, 13.694], [2.815, 0.994, 23.111], [6.593, 0.996, 21.726], [1.064, 6.211, 18.034], [0.232, 9.743, 22.009], [5.483, 6.245, 22.013], [4.053, 8.103, 19.425], [9.087, 8.01, 19.356], [9.319, 1.0, 21.526], [1.348, 4.495, 21.724], [9.359, 9.747, 23.477], [9.357, 2.748, 23.479], [4.929, 0.479, 17.593], [9.36, 6.245, 23.485], [7.945, 9.71, 19.309], [0.541, 6.118, 16.009], [4.047, 1.423, 15.705], [8.959, 4.479, 19.471], [6.597, 4.496, 21.723], [2.062, 8.632, 15.74], [10.382, 9.729, 19.962], [2.704, 9.709, 19.063], [4.069, 0.995, 21.529], [6.92, 6.245, 23.542], [4.11, 9.746, 23.487], [5.173, 9.802, 19.942], [6.446, 2.896, 17.966], [8.064, 0.996, 23.111], [7.574, 1.142, 17.78], [4.11, 6.242, 23.482], [8.069, 7.994, 23.113], [1.352, 7.994, 21.723], [2.815, 4.493, 23.113], [6.916, 2.747, 23.54], [6.6, 7.994, 21.725], [5.479, 2.746, 22.013], [6.918, 9.744, 23.539], [8.964, 0.999, 19.358], [10.331, 0.123, 14.678], [5.48, 9.744, 22.014], [10.46, 2.759, 19.823], [0.068, 0.816, 17.945], [0.23, 2.745, 22.01], [7.617, 4.573, 17.832], [8.067, 4.496, 23.112], [1.344, 0.994, 21.722], [1.163, 2.759, 18.156], [0.232, 6.246, 22.013], [5.22, 2.67, 19.652], [6.513, 6.292, 18.286], [4.075, 8.001, 21.532], [4.106, 2.744, 23.481], [1.83, 9.658, 10.027], [4.207, 10.069, 14.873], [2.738, 2.554, 19.449], [0.983, 9.762, 18.463], [2.399, 1.376, 16.997], [5.453, 2.643, 16.281], [1.003, 1.238, 15.61], [2.191, 9.028, 13.263], [6.97, 9.798, 15.604], [10.146, 4.512, 15.963], [2.366, 1.596, 14.43], [0.108, 8.018, 14.58], [10.249, 4.514, 17.9], [4.21, 7.563, 14.366], [8.744, 4.555, 14.898], [2.229, 1.919, 12.601], [6.224, 10.321, 13.605], [4.534, 6.252, 13.126], [2.745, 9.572, 11.616], [0.21, 8.147, 17.946]]}, "structure_after_r2SCAN": {"cell_angstrom": [10.5, 10.5, 29.0], "elements": "O Si O Si O O O Si Si Si Si O O O O O O O Si O O O O O O O O Si Si O O O Si Si Si Si O O O O O Si O Si Si O O Si O O O Si Si Si O O Si O O O O O O O O O O Si Si O O Si O O O O Hf O Hf O Hf O O O O O O O Hf O O O O Hf O Hf Hf Hf Hf Hf O O O O O O O O Hf Hf O O O O O O O O Hf Hf O O Hf O Hf O O Hf O Hf O Hf O O Hf O Hf O Hf Hf O Hf O O O O O Ga O O Ga O O Ga O La O O O Ga La Ga Ga O", "tags": "11100011011101111000110011011101001011001111000111100000000100000100000112211211111112122112122122112222121111211122211212222222211211212212112211111111111111111111", "positions_angstrom": [[8.498, 4.621, 12.132], [2.095, 4.874, 11.681], [6.362, 2.806, 9.707], [8.991, 2.382, 6.561], [5.299, 9.043, 7.46], [9.316, 6.219, 5.475], [0.664, 3.155, 15.699], [5.313, 3.548, 13.218], [4.609, 7.704, 8.043], [8.313, 3.648, 13.401], [3.136, 8.958, 14.581], [2.986, 1.112, 11.071], [9.418, 9.768, 7.822], [6.991, 9.179, 11.002], [7.056, 5.348, 9.885], [2.944, 6.203, 11.969], [4.541, 5.034, 9.542], [3.86, 3.095, 8.348], [1.38, 1.75, 6.92], [6.755, 5.609, 5.467], [9.23, 2.321, 13.296], [4.868, 7.841, 9.644], [10.026, 8.776, 5.474], [5.055, 3.831, 6.208], [5.74, 7.094, 12.106], [8.308, 0.966, 10.304], [8.08, 2.36, 7.914], [5.558, 8.27, 11.054], [9.641, 5.727, 11.741], [9.53, 7.114, 12.539], [10.437, 7.407, 7.672], [6.853, 2.96, 13.426], [5.292, 5.45, 6.141], [2.692, 6.386, 6.492], [2.496, 0.595, 9.56], [8.342, 5.941, 9.1], [4.587, 9.408, 11.741], [9.613, 5.781, 10.092], [0.071, 2.704, 6.833], [8.96, 0.892, 5.856], [2.07, 4.419, 10.082], [9.868, 0.891, 13.004], [0.551, 5.057, 12.132], [8.453, 9.91, 10.841], [9.948, 10.167, 6.324], [8.339, 5.241, 7.66], [8.464, 3.611, 5.642], [7.357, 1.662, 9.163], [4.92, 4.868, 14.023], [0.649, 1.083, 12.1], [2.621, 3.657, 12.575], [4.161, 2.634, 6.826], [5.199, 0.071, 7.975], [8.218, 5.172, 6.041], [0.951, 0.298, 6.321], [2.693, 2.35, 6.154], [10.4, 7.28, 6.042], [2.547, 5.174, 7.585], [3.906, 0.121, 8.953], [9.672, 9.072, 10.183], [8.208, 7.57, 8.941], [5.4, 6.366, 7.508], [3.919, 6.022, 5.457], [6.625, 0.3, 8.682], [1.715, 1.569, 8.483], [8.821, 10.244, 12.42], [4.995, 1.237, 6.849], [9.597, 8.398, 8.672], [3.162, 4.442, 8.913], [3.12, 7.67, 7.386], [1.366, 6.71, 5.64], [5.857, 4.311, 10.179], [7.881, 6.598, 19.229], [1.628, 10.076, 22.987], [1.629, 6.579, 22.991], [7.846, 8.098, 17.158], [3.789, 4.933, 18.812], [1.626, 3.076, 22.987], [6.713, 9.992, 17.073], [10.461, 6.544, 19.262], [3.901, 1.302, 18.79], [2.727, 6.941, 18.598], [2.327, 4.848, 17.389], [5.174, 6.639, 19.364], [5.164, 5.009, 17.435], [4.033, 4.829, 20.977], [5.37, 4.02, 11.67], [9.282, 4.834, 20.976], [2.779, 8.327, 22.562], [7.944, 3.078, 19.121], [5.318, 8.329, 17.351], [9.286, 8.326, 20.978], [4.565, 2.088, 13.44], [2.775, 1.327, 22.56], [6.554, 1.329, 21.174], [1.074, 6.531, 17.517], [0.193, 10.077, 21.458], [5.444, 6.578, 21.462], [4.049, 8.476, 18.884], [9.056, 8.323, 18.834], [9.279, 1.333, 20.975], [1.308, 4.829, 21.173], [9.319, 10.081, 22.926], [9.317, 3.081, 22.927], [4.99, 0.658, 17.151], [9.321, 6.578, 22.933], [7.947, 10.035, 18.83], [0.554, 6.339, 15.476], [4.043, 1.519, 15.503], [8.946, 4.812, 18.923], [6.558, 4.83, 21.171], [2.013, 9.098, 15.773], [10.419, 10.072, 19.35], [2.686, 10.007, 18.594], [4.029, 1.328, 20.977], [6.88, 6.578, 22.99], [4.07, 10.079, 22.935], [5.134, 10.148, 19.418], [6.49, 3.219, 17.456], [8.024, 1.329, 22.559], [7.658, 1.455, 17.244], [4.07, 6.576, 22.93], [8.029, 8.328, 22.561], [1.313, 8.328, 21.171], [2.775, 4.826, 22.561], [6.877, 3.08, 22.988], [6.56, 8.327, 21.173], [5.44, 3.08, 21.461], [6.879, 10.077, 22.988], [8.992, 1.32, 18.805], [10.168, 0.214, 14.466], [5.441, 10.077, 21.462], [10.447, 2.988, 19.259], [0.226, 1.015, 17.246], [0.19, 3.079, 21.458], [7.645, 4.908, 17.314], [8.027, 4.829, 22.561], [1.304, 1.328, 21.17], [1.32, 3.149, 17.754], [0.192, 6.579, 21.461], [5.23, 2.946, 19.087], [6.495, 6.608, 17.74], [4.035, 8.334, 20.98], [4.067, 3.078, 22.93], [1.821, 9.673, 10.007], [4.273, 10.155, 14.614], [2.728, 3.099, 19.215], [1.05, 9.914, 17.815], [2.739, 1.831, 17.043], [5.484, 2.811, 15.821], [0.744, 1.348, 15.426], [2.13, 9.119, 13.208], [7.034, 10.093, 15.154], [10.232, 4.7, 15.484], [2.252, 1.402, 14.403], [-0.011, 8.236, 14.253], [10.307, 4.816, 17.41], [3.859, 7.525, 14.472], [8.643, 4.462, 14.743], [2.248, 1.922, 12.598], [6.22, 10.7, 13.254], [4.369, 6.371, 13.139], [2.761, 9.597, 11.573], [0.087, 8.378, 17.386]]}, "run_times": ["melt and quench of 2 cells with the learned potential PET-MAD, 64 runs (164 atoms): 2,254 to 5,695 s each on 4 vCPUs (AMD EPYC, Intel Xeon).", "r²SCAN relaxation, 128 runs (164 atoms): 129 to 1,368 s each on 16 vCPUs (AMD EPYC, Intel Xeon).", "HSE06 single point, 4 runs (164 atoms): 398 to 776 s each on 16 vCPUs (AMD EPYC)."]}